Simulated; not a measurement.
{"formula": "C12H10MnN4O10", "space_group": "C2/c", "property": "magnetic ordering temperature, exchange couplings and magnons", "method": {"name": "r²SCAN+rVV10 fit to collinear orders' energies, with a classical Monte Carlo", "program": "The DFT code and UppASD 6.0.2", "known_error": "On insulators in our tests, it came within a quarter of the measured ordering temperature for 8 of 17, and was mostly too high."}, "notes": ["These values belong to the calculated collinear order, which may well not be the real one, and another order would have others.", "The couplings are from the energies of collinear orders, with the relaxed crystal held. 13 runs were made, in cells of up to 148 atoms. The k-meshes have 8 to 15 points.", "The Curie–Weiss temperature is much rougher than an ordering temperature, and can have the wrong sign where couplings compete.", "A coupling's neighbours are the number of such pairs that an atom of its first site has, on average.", "With the same couplings, quantum spins S would have mean-field and Curie–Weiss temperatures (S + 1)/S times as large as these classical ones.", "For Cr, Mn, Fe and Ni, r²SCAN's couplings are about 1.2 to 2.2 times too strong (judging by Alaei et al., arXiv:2504.15764). Classical spins order too low, which partly hides that in the temperature.", "The remaining notes are on the crystal's structure and ground state.", "Without a U, the gap in r²SCAN+rVV10 of a compound with moments on an open d shell can be several times too narrow.", "r²SCAN+rVV10 can choose the wrong magnetic order, or give one to a crystal that really has none."], "caution": "Some of these results are doubtful; see the notes after them.", "values": {"neel_temperature_K": null, "mean_field_temperature_K": 1.7, "curie_weiss_temperature_K": -1.7, "model_keeps_the_order": true, "magnon_bandwidth_meV": 0.18, "fastest_magnon_speed_km_per_s": 0.18, "mean_spins_with_what_they_induce_μB": {"Mn": 5.0}, "chief_couplings": [{"pair": "Mn–Mn", "distance_Å": 6.42, "neighbours": 2, "spins": "opposed", "J_meV": -0.23}]}, "structure": {"cell": {"a": 14.279, "b": 8.247, "c": 12.837, "beta": 114.11}, "sites": [["Mn", "4e", 0, 0.0112, 0.25], ["C", "8f", 0.0085, 0.1873, 0.9542], ["C", "8f", 0.0174, 0.2754, 0.4687], ["C", "8f", 0.0568, 0.3183, 0.1514], ["C", "8f", 0.1161, 0.1336, 0.9784], ["C", "8f", 0.1599, 0.1885, 0.6743], ["C", "8f", 0.185, 0.2819, 0.5989], ["O", "8f", 0.0851, 0.2071, 0.2245], ["O", "8f", 0.0789, 0.4654, 0.1697], ["O", "8f", 0.1278, 0.0401, 0.9071], ["O", "8f", 0.1427, 0.4405, 0.872], ["O", "8f", 0.186, 0.1846, 0.0687], ["N", "8f", 0.0631, 0.1453, 0.6478], ["N", "8f", 0.1139, 0.3253, 0.4977], ["H", "8f", 0.1196, 0.516, 0.289], ["H", "8f", 0.1365, 0.4676, 0.4222], ["H", "8f", 0.2174, 0.1519, 0.7568], ["H", "8f", 0.2174, 0.3905, 0.9029], ["H", "8f", 0.2628, 0.3237, 0.6215]], "relaxed_in": "r²SCAN+rVV10", "starting_structure": "a measured one from the Crystallography Open Database"}, "ground_state": {"method": "r²SCAN+rVV10", "program": "dft", "energy_above_hull_meV_per_atom": 192, "magnetic_order": "antiferromagnetic", "kind_of_order_is_decided_in_this_method": false}, "notes_on_the_results": {"notes": ["They are fitted to E = −Σ J e·e over pairs of unit vectors, so a positive J favours parallel spins. There are 5 couplings, out to 8.6 Å, which take in those of longer bonds. Of the couplings, 4 are too small to tell from none, and taken as none. The fit misses the energies by 0.00 meV per spin, where those energies span 0.46 meV per spin.", "All of one atom's couplings add up to: Mn +0.45 meV. In such a sum each counts as positive where it favours this order. In the model, parallel spins lie 0.45 meV per spin above this order, with the structure held.", "In the model this order is stable against every small turn, so no spiral, canting or other order lies lower.", "In a classical Monte Carlo (UppASD) it orders at 0.07 K, against 1.7 K in mean field. Its couplings of over a twentieth of the strongest join the spins only into chains. The Monte Carlo's figure then rests on what little holds the order together, and on the shape of the sample that was simulated, so it isn't given as a value. Whether and where the real crystal orders would also depend on quantum fluctuations and on the anisotropy, which is left out.", "The magnons are from linear spin-wave theory without anisotropy. The long waves' speed in the slowest direction couldn't be settled.", "The remaining notes are on the crystal's structure and ground state.", "Its volume ends 5% smaller than in the measured structure from which it began. The calculation leaves out thermal and zero-point expansion.", "The magnetic order is undecided, since the lowest states are too close to rank with confidence.", "The gap depends on the order: in r²SCAN+rVV10 and on the same k-points, another state, with a net moment of 5.0 μB per formula unit, has a gap that is 0.09 eV narrower."]}, "run_times": {"this_property": ["r²SCAN+rVV10 single point, 13 runs (spin-polarised): from 13 s (148 atoms, 9 k-points) to 34 s (148 atoms, 12 k-points) on 16 vCPUs (AMD EPYC), summing to 5.1 min.", "UppASD, classical Heisenberg Monte Carlo temperature scan with the model's ground state and spin waves (2 spins and 2 couplings per cell, supercells of some thousands of spins): 20 s on 16 vCPUs (AMD EPYC).", "Together these used 87 vCPU-minutes."]}}